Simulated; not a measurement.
{"formula": "AcOAt", "space_group": "P4/nmm", "property": "effective masses", "method": {"name": "r²SCAN+rVV10 without spin–orbit coupling or phonons, as the bare bands' conductivity masses, averaged over each edge's carriers at 300 K", "program": "The DFT code and BoltzTraP2 26.3.1", "known_error": "Without spin–orbit coupling, masses in compounds of Tl, Pb, Bi, Po or At can be far off, and in our tests on two lead chalcogenides were about four times the measured ones or more."}, "notes": ["A carrier's mass is the harmonic mean over directions.", "The distance to the next band is the least at one k-point, among the states within 0.1 eV of the edge.", "Spin–orbit coupling on its heavy atoms can change the masses markedly.", "The remaining notes are on the crystal's structure and ground state.", "Nearly all the compounds of At from which the hull is built are copies of like elements' compounds, so a missing competing phase is likelier than usual.", "Spin–orbit coupling, left out unless a result names it, is strong in At. In our r²SCAN tests it raised four astatides' formation energies by 0.2 eV per At atom, lowered KAtF₄'s by as much, and narrowed the astatides' gaps by up to 0.9 eV.", "The gap in r²SCAN+rVV10 is typically 20 to 30% too narrow, by our tests.", "With spin–orbit coupling a gap in r²SCAN+rVV10 is usually too narrow, so it needn't be nearer the real one than the gap without."], "values": {"electron_mass_mₑ": 0.3, "electron_masses_by_direction_mₑ": {"in the ab plane": 0.24, "along c": 0.54}, "electron_density_of_states_mass_mₑ": 0.3, "effective_density_of_conduction_states_at_300_K_per_cm3": 4.2e+18, "conduction_bottom_at": "Γ", "distance_to_the_next_conduction_band_eV": 0.03, "hole_mass_mₑ": 0.87, "hole_masses_by_direction_mₑ": {"in the ab plane": 0.69, "along c": 1.9}, "hole_density_of_states_mass_mₑ": 2.5, "effective_density_of_valence_states_at_300_K_per_cm3": 9.6e+19, "valence_top_at": "Γ", "distance_to_the_next_valence_band_eV": 0.0}, "structure": {"origin_choice": 2, "cell": {"a": 4.321, "c": 9.51}, "sites": [["Ac", "2c", 0.25, 0.25, 0.1292], ["O", "2a", 0.75, 0.25, 0], ["At", "2c", 0.25, 0.25, 0.6602]], "relaxed_in": "r²SCAN+rVV10", "starting_structure": "a guess, made by putting other elements into another crystal's structure, with its cell estimated from like compounds, by learned potentials and a fit to DFT's volumes"}, "ground_state": {"method": "r²SCAN+rVV10", "program": "dft", "energy_above_hull_meV_per_atom": 0, "magnetic_order": "none"}, "notes_on_the_results": {"notes": ["Two bands meet at the valence top, to within 5 meV."]}, "run_times": {"this_property": ["r²SCAN+rVV10 single point with band energies (6 atoms, 64 k-points, bands at 40 k-points): 18 s on 4 vCPUs (Intel Xeon).", "r²SCAN+rVV10 single point with band energies, 5 runs (6 atoms, 64 k-points): from 6 s (bands at 155 k-points) to 37 s (bands at 320 k-points) on 16 vCPUs, summing to 1.8 min.", "BoltzTraP2, band interpolation and Boltzmann transport (6 atoms, 7 bands, 665 irreducible k-points): 19 s on 4 vCPUs (AMD EPYC).", "Together these used 31 vCPU-minutes."]}}